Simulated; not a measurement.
{"formula": "V2O5", "space_group": "Pmmn", "property": "dielectric response", "method": {"name": "r²SCAN perturbation theory for the field, and r²SCAN+rVV10 finite displacements for the vibrations, at 0 K", "program": "dft", "known_error": "In our tests against measurements, in r²SCAN, electronic permittivities over 5, in transition metals' compounds, were typically 16% too high (12 crystals), and static ones under 20 in those compounds were 13% off (10, mostly measured at room temperature)."}, "notes": ["The indices and the reflectance, at normal incidence, hold well below the gap and above the vibrations, and the polarisability is by Clausius and Mossotti's relation. A single permittivity is a mean over directions, and the single index and the reflectance follow from the mean electronic permittivity. The principal indices are listed lowest first, and the birefringence is their spread.", "Tensors have x along a and y in the plane of a and b, and a Born tensor is that of the atom at its site's listed position, with a row for each direction of the field. An element's sites are numbered in the structure's order.", "The listed frequencies are harmonic, at Γ and transverse, with each degenerate set given once. Stability away from Γ wasn't calculated.", "The remaining notes are on the crystal's structure and ground state.", "A real form can lie above another if it is made at high pressure or temperature. DFT can also misrank two forms, as r²SCAN puts rutile above anatase, and hcp Co above bcc.", "In our tests on thirteen oxides of pentavalent V, the gap in r²SCAN was from 13% narrower than the measured one to 30% wider, and more often wider."], "caution": "The crystal's structure or ground state is in some doubt; see the notes after the results.", "values": {"static_permittivity": 18.1, "electronic_permittivity": 5.26, "ionic_permittivity": 12.9, "refractive_index": 2.29, "principal_refractive_indices": [1.973, 2.395, 2.481], "birefringence": 0.507, "reflectance_below_the_gap": 0.154, "electronic_polarisability_Å3_per_formula_unit": 12.1, "static_permittivity_tensor": [[22.8, 0, 0], [0, 26.5, 0], [0, 0, 5.13]], "electronic_permittivity_tensor": [[5.74, 0, 0], [0, 6.15, 0], [0, 0, 3.89]], "born_charges_e": [{"site": "V", "mean": 5.59, "tensor": [[6.35, 0, 0], [0, 6.75, -0.55], [0, -0.12, 3.66]]}, {"site": "O1", "mean": -2.95, "tensor": [[-0.99, 0, 0], [0, -7.09, 0], [0, 0, -0.76]]}, {"site": "O2", "mean": -1.22, "tensor": [[-0.61, 0, 0], [0, -0.62, 0.24], [0, 0.09, -2.43]]}, {"site": "O3", "mean": -2.89, "tensor": [[-5.24, 0, 0], [0, -2.59, 0.66], [0, 0.28, -0.85]]}], "infrared_active_frequencies_cm-1": [84, 162, 214, 283, 295, 308, 337, 366, 432, 481, 499, 636, 796, 1016, 1019], "permittivity_that_each_adds": [0.61, 0.02, 1.04, 0.04, 1.41, 0.01, 4.28, 0.0, 1.22, 0.15, 3.22, 0.01, 0.63, 0.0, 0.22], "other_optical_frequencies_cm-1": [64, 115, 153, 153, 155, 206, 210, 227, 287, 298, 299, 320, 327, 364, 411, 479, 494, 503, 543, 703, 703, 975, 1035, 1036], "highest_polar_longitudinal_frequency_cm-1": 1104}, "measured": ["The measured highest Raman-active phonon that isn't an LO mode is 994 cm⁻¹, by Raman spectroscopy, on a powder (Ruan et al., Nature Communications, 2022).", "A measured frequency includes anharmonicity, which a harmonic one leaves out, and a mode that the measurement doesn't see can lie higher.", "Measured: electronic permittivity 4.", "Measured: highest zone-centre phonon 996 cm⁻¹ (layered V2O5 (PDF 41-1426), powder, operando Raman spectroscopy).", "Measured: highest zone-centre phonon 992 cm⁻¹ (Raman spectroscopy).", "Measured: refractive index 2.42.", "Measured: static permittivity 13.84.", "Measured: static permittivity 13.8."], "structure": {"origin_choice": 2, "cell": {"a": 3.535, "b": 11.564, "c": 4.222}, "sites": [["V", "4e", 0.25, 0.1018, 0.1118], ["O", "2a", 0.25, 0.25, 0.0064], ["O", "4e", 0.25, 0.1032, 0.4852], ["O", "4e", 0.25, 0.5687, 0.9962]], "relaxed_in": "r²SCAN+rVV10", "starting_structure": "a calculated one from the Materials Project"}, "ground_state": {"method": "r²SCAN+rVV10", "program": "dft", "energy_above_hull_meV_per_atom": 13, "magnetic_order": "none"}, "notes_on_the_results": {"notes": ["Of the 12.9 that the ions add to the mean permittivity, 4.28 comes from the vibration at 337 cm⁻¹ (kinetic energy 64% O and 36% V), 3.22 from that at 499 cm⁻¹ (86% O and 14% V) and 1.41 from that at 295 cm⁻¹ (72% O and 28% V). The lowest vibration that adds 0.1 or more is at 84 cm⁻¹ (55% V and 45% O), and adds 0.61. The polar vibrations' mean frequency, weighted by what each adds and taken over inverse squares, is 263 cm⁻¹.", "The lowest optical vibration's kinetic energy is 62% V and 38% O, and the highest one's 76% O and 24% V.", "The structure's symmetry forbids piezoelectricity.", "The remaining notes are on the crystal's structure and ground state.", "The crystal's relaxation began in space group Pnma with 28 atoms in the primitive cell, and ended within 0.03 Å of the higher symmetry of space group Pmmn.", "The crystal lies 13 meV per atom above another structure of this formula, one from our own calculations in space group P4/n."]}, "run_times": {"this_property": ["r²SCAN+rVV10 finite-difference Γ-point phonons with their ground state (14 atoms, 100 k-points): 48 s on 16 vCPUs (AMD EPYC).", "r²SCAN DFPT permittivity and Born charges with their ground state (14 atoms, 100 k-points, further k-points of its own for the field's response): 12 s on 16 vCPUs (AMD EPYC).", "Together these used 16 vCPU-minutes."]}}